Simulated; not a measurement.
{"defect": "a vacancy of O", "passivant": "F", "place": "1.6 Å into the amorphous InGaZnO₄ from interface 2, amorphous InGaZnO₄ over amorphous Al₂O₃", "stack": "amorphous Al₂O₃ on amorphous InGaZnO₄", "series": ["the passivants of one O vacancy (at O109, a vacancy of O) in a stack of amorphous Al₂O₃ on amorphous InGaZnO₄, by the passivant", "F at the O vacancy of amorphous InGaZnO₄ in a stack of amorphous Al₂O₃ on amorphous InGaZnO₄, by its depth at interface 2, amorphous InGaZnO₄ over amorphous Al₂O₃"], "model": "The clean cell has 270 atoms and is 11.0 × 11.0 Å in the plane. It repeats 14 Å of amorphous InGaZnO₄ and 11 Å of amorphous Al₂O₃, with no vacuum. The periodic stack has 14 Å of amorphous InGaZnO₄ and 11 Å of amorphous Al₂O₃, with two abrupt interfaces and no hydrogen. Both glasses were melted and quenched together, with walls to keep their cations from mixing, on the learned potential NEP89, and then annealed on the learned potential PET-MAD, while a restraint kept the layers from polarising along the normal. This one was chosen from 8 that r²SCAN relaxed, by their energies, gaps, built-in fields and odd coordinations. r²SCAN aged it by keeping whichever of 630 local disturbances lowered it, and relaxed its atoms and its period at a fixed area. The disorder of so small a cell leaves a built-in field of about 0.4 V/nm in the amorphous InGaZnO₄, in r²SCAN. It is one model of many possible local structures.", "method": "Plane-wave PAW DFT in our DFT code, with waves that fade out about a cutoff of 510 eV and end at 561, the one k-point (¼, ¼, ¼) and 0.01 eV of Gaussian smearing. The meta-GGA r²SCAN and the screened hybrid HSE06 each relaxed all the atoms, at a fixed lattice. The learned potential PET-MAD, which knows no charge, relaxed 50 starts of the bare defect and 50 with the passivant, and proposed their forms. Rough neutral single points, and then the relaxed states' orbitals, suggested which charges could be stable with the Fermi level between about -0.1 and 4.2 eV on HSE06's scale below. No charge past ±4 was tried, nor past ±2 in a cell that differs from the clean one only by an O atom or an added H. r²SCAN relaxed the likeliest forms, and any that were built by rule, with the charge +2, +1 or 0 when bare and +1 or 0 with the passivant. In each charge that the bare defect or the passivated one held, it also relaxed any new form among the lowest two that another learned potential found from those forms and 32 or more distortions. For the bare and the passivated defect that search had two rounds, whose starts and forms are counted together, repeats included. The second had more and other distortions, and handed up to twice as many forms to r²SCAN. In the end, in the model of the images, one Gaussian and its dipole were replaced, unless that gave a lower energy, by three Gaussian charges of either sign, at the defect's centre and 4 Å above and below it, which add up to its own and are fitted to the far atoms' potential. The forms were then ranked again. HSE06 relaxed the lowest of them, and further starts. Each charge's lowest state was then solved again with a free spin and a search for lower electronic states. A charge counts only if it stays at the defect, and its periodic images are removed by this study's own solution of Komsa and Pasquarello's model for layered dielectrics. The single points are only of the charges that HSE06 holds. So small a cell can't show a shallow level. A layer's band edges are calculated apart, in the same functional on a k-mesh, and lined up by the potential at its inner atoms. They are the bulk material's, and lack a thin layer's confinement, though a monolayer's are those of the lone sheet. A crystal's have r²SCAN's shift from spin–orbit coupling, which nothing else has, and a glass's lie in the tails of its bands. No energy has vibrations or temperature.", "known_errors": "Against 10 measured activation energies of H₂'s reaction with dangling bonds and of the H's loss, with zero-point terms, HSE06 was 0.35 eV off on average (16% of their size). That missed our marks, but beat predicting no change between like cases. The others' mean misses were: HISS 0.36 eV (17%), r²SCAN 0.39 eV (18%). At the Si and Ge of a channel, its barriers counted from H₂ in the gas were on average 0.33 eV too low (21%), and its energies to free an H atom 0.48 eV too high (18%). Some of the measured barriers count from H₂ dissolved in the oxide, which could move that first error by 0.1 eV (6%) either way. Those are all in Si, SiGe, SiC or SiO₂, and no other material's, passivant's or step's energy was checked. r²SCAN's anharmonic X–H stretches were on average 2.6% from 12 measured ones, some of them on free surfaces. That failed our check, as it did no better between like cases than predicting no change. Against 10 measured levels of dangling bonds at Si and SiC under SiO₂, HSE06 was 0.58 eV off on average (28% of the gap). That failed our check, as it did no better between like cases than predicting no change. On Si its +1/0 levels were on average 0.31 eV too low (28%), and its 0/−1 levels 0.13 eV too high (12%). On SiC those of a C adatom over a second-layer C, which may not be the measured centre, were 2.01 eV too high (62%). Against 46 measured levels of main-group defects in bulk crystals, placed in the middle of such stacks' channels, HSE06 gave a value for 43, and was 0.13 eV off on average (7% of the gap). That missed our marks, but beat predicting no change between like cases. Against 24 measured levels of transition metals placed likewise, HSE06 was 0.18 eV off on average (13% of the gap). That passed our check. Against 9 measured levels in insulators, which are less surely assigned, HSE06 gave a value for 7, and was 0.54 eV off on average (8% of the insulator's calculated gap), mostly too low. That missed our marks, but beat predicting no change between like cases. Against 36 measured valence offsets at insulators, HSE06 was 0.73 eV off on average (36% of their size), mostly too low. That missed our marks, but beat predicting no change between like cases. HSE06's isotropic hyperfine couplings were a median of 22% from 9 measured ones. That missed our marks, but beat predicting no change between like cases. This stack's HSE06 barrier for holes from amorphous InGaZnO₄ into amorphous Al₂O₃, as a mean over its interfaces, is 1.21 eV (127%) under one laboratory's measurement, and has the opposite sign, so which side's band edge is the higher is probably wrong here. A 4×4 k-mesh moved r²SCAN's formation energies of seven defects by up to 0.03 eV (about 1%) in a stack on Si that is 12 Å wide, and a Si vacancy's by 0.18 eV (about 5%) in one of 11 Å. The search for forms had one round unless the method says two, and it can miss a lower one, above all in a glass. After one round, a harder search put some charge over 0.1 eV lower in r²SCAN in 18 of 70 random defects, by 0.55 eV on average (19% of those formation energies) and up to 1.3. After two, a third round did so in 8 of 50 others, by 0.47 eV on average (23% of those formation energies) and up to 1.0. A state with fewer than two unpaired electrons had our DFT code's light search for lower electronic states, and its standard one lowered none of 180 such states. In 139 defects, VASP's r²SCAN levels on the same structures differed by 0.02 eV on average (0.8% of the first layer's HSE06 gap). In 73 cases drawn at random, a wider search from another seed found a passivated form over 0.1 eV lower in r²SCAN for 21, by up to 3.44 eV (74% of its binding energy). In 69 cases, VASP's r²SCAN binding energy on the same structures differed by 0.03 eV on average (0.5%).", "notes": ["The lone interstitial: In HSE06's charge −1 it brings the new bonds Ga6–O258, In21–O75, In23–O237, In30–O237, In33–F271, In36–F271, Zn41–O237, Zn54–O75, Zn56–O224, Zn56–F271 and O82–Al176. Charge +1 is lower in part of the gap, with holes in a new bond between two of the stack's anions beside the F. At the valence edge only the ion is used, since such a glass can trap holes in that way by itself. In HSE06's charge −1 the stack has rebonded well beyond the defect, and an atom over 5 Å away has moved by over 1 Å. Its energy and levels include that rearrangement.", "In HSE06 the valence band of amorphous Al₂O₃ reaches into the gap of amorphous InGaZnO₄, to 0.12 eV, so a level or a Fermi level under that lies in that band.", "Bare: In HSE06's charge +2 and +1 the stack has rebonded well beyond the defect, and an atom over 5 Å away has moved by over 1 Å. Its energy and levels include that rearrangement.", "Bare: No vacancy was annealed. An ionic glass can close up around an ionised one, so charge +2 may reach lower forms, which would raise its levels. In two bulk cells of amorphous IGZO, anneals gained 0.5 to 0.9 eV, though much of that may have been the glass's own ageing.", "Bare: A level within about 1 eV of an edge of amorphous InGaZnO₄ may be that of a carrier which the glass traps by itself, beside the defect.", "Bare: At a level outside the gap of amorphous InGaZnO₄, one of the two charges would in time give its carrier to those bands. It stays at the defect here, since this thin cell's gap is wider or its own atoms hold it.", "With the passivant: Other charges were tried only in r²SCAN, which gave none that HSE06 took up. This cell can't show a shallow level."], "conventions": "Edges, levels and orbitals count from each functional's own valence edge of amorphous InGaZnO₄, where that layer comes nearest to the bare defect, though a lone interstitial inside that layer counts from the edge at its own place. A built-in field makes that edge vary with depth, which moves any energy that changes the charge. A binding energy is what it takes to remove the passivant, and a reaction energy is negative where passivation gives energy off. An energy at an edge or at mid-gap has the Fermi level there in amorphous InGaZnO₄, and each defect in its lowest held charge. Atoms keep their numbers in the clean stack, added ones follow those, and z runs across the layers. Each near atom is at its periodic image nearest the defect, so a bond may cross the cell's edge. An IAO charge is an atom's charge in our DFT code's intrinsic atomic orbitals.", "band_edges_eV": {"HSE06": {"amorphous InGaZnO₄": {"valence": 0.0, "conduction": 2.62}, "amorphous Al₂O₃": {"valence": 0.12, "conduction": 5.55}}, "HISS": {"amorphous InGaZnO₄": {"valence": 0.0, "conduction": 3.55}, "amorphous Al₂O₃": {"valence": 0.05, "conduction": 6.55}}, "TASK": {"amorphous InGaZnO₄": {"valence": 0.0, "conduction": 2.47}, "amorphous Al₂O₃": {"valence": 0.01, "conduction": 6.13}}, "r²SCAN": {"amorphous InGaZnO₄": {"valence": 0.0, "conduction": 1.51}, "amorphous Al₂O₃": {"valence": 0.08, "conduction": 4.46}}}, "binding_energy_eV": {"against a free F atom": {"with both in charge +1": {"HSE06": 5.58, "HISS": 5.86, "r²SCAN": 5.8}, "at the valence edge": {"HSE06": 2.45, "HISS": 2.08, "r²SCAN": 3.66}, "at mid-gap": {"HSE06": 3.76, "HISS": 3.86, "r²SCAN": 4.42}, "at the conduction edge": {"HSE06": 5.07, "HISS": 5.0, "r²SCAN": 5.17}}, "against interstitial F, as found at one place 6.3 Å into the amorphous InGaZnO₄": {"at mid-gap, with that in its lowest charge, which in HSE06 is +1": {"HSE06": 1.44}}}, "reaction_energy_at_mid-gap_eV": {"exchanging atoms with F₂ molecules": {"HSE06": -2.99, "HISS": -3.21, "r²SCAN": -3.56}, "from HF, giving off 1/2 H₂": {"HSE06": -0.08, "HISS": -0.17, "r²SCAN": -0.75}}, "effect on the gap of amorphous InGaZnO₄": {"bare, it has the charge +2 across the gap, as a fixed charge or an ionised donor; with the passivant, it has the charge +1 across the gap, as a fixed charge or an ionised donor": ["HSE06", "r²SCAN"], "bare, it has a deep level in the gap; with the passivant, it has the charge +1 across the gap, as a fixed charge or an ionised donor": ["HISS"]}, "lowest_held_charges_as_the_Fermi_level_rises_through_that_gap": {"bare": {"HSE06": ["+2"], "HISS": ["+2", "0"], "TASK": ["+2", "0"], "r²SCAN": ["+2"]}, "passivated": {"HSE06": ["+1"], "HISS": ["+1"], "r²SCAN": ["+1"]}}, "charge_transition_levels_eV": {"bare": {"+2/+1, which are never the lowest together in HSE06": {"HSE06": 3.13, "HISS": 3.78, "TASK": 2.35, "r²SCAN": 2.14}, "+2/0": {"HSE06": 2.63, "HISS": 3.24, "TASK": 1.95, "r²SCAN": 1.73}, "+1/0, which are never the lowest together in HSE06": {"HSE06": 2.13, "HISS": 2.7, "TASK": 1.55, "r²SCAN": 1.31}}, "passivated": "No deep level was found."}, "agreement_of_the_functionals": {"spread_of_the_binding_energy_at_mid-gap": "0.66 eV, or 18% of HSE06's binding energy", "all_give_the_reaction_with_the_elements_one_sign": true, "all_give_one_effect_on_the_gap": false}, "bare_at_mid-gap_in_HSE06": [{"charge": "+2", "net_spin_moment_mu_B": 0, "atoms": [{"atom": "Zn49", "bonds_angstrom": {"O63": 1.955, "O80": 1.967, "O256": 1.97, "O94": 2.061}, "bond_angles_degrees": [81.4, 86.6, 104.0, 110.4, 126.7, 143.9], "iao_charge": 1.53, "iao_charge_in_the_clean_stack": 1.53}, {"atom": "Zn55", "bonds_angstrom": {"O120": 1.894, "O136": 1.931, "O65": 1.967, "O116": 1.994}, "bond_angles_degrees": [87.8, 90.1, 102.7, 105.7, 115.0, 154.9], "iao_charge": 1.54, "iao_charge_in_the_clean_stack": 1.53}, {"atom": "In35", "bonds_angstrom": {"O65": 2.056, "O231": 2.069, "O256": 2.099, "O126": 2.104, "O91": 2.209}, "iao_charge": 1.19, "iao_charge_in_the_clean_stack": 1.18}, {"atom": "In32", "bonds_angstrom": {"O257": 2.054, "O209": 2.062, "O256": 2.105, "O135": 2.145, "O80": 2.225}, "iao_charge": 1.25, "iao_charge_in_the_clean_stack": 1.24}, {"atom": "Ga17", "bonds_angstrom": {"O64": 1.811, "O243": 1.839, "O95": 1.839, "O238": 1.946}, "bond_angles_degrees": [90.0, 92.4, 112.4, 114.6, 117.7, 123.4], "iao_charge": 1.05, "iao_charge_in_the_clean_stack": 1.06}, {"atom": "O131", "bonds_angstrom": {"Ga19": 1.864, "Zn45": 1.993, "In22": 2.119, "Zn46": 2.148}, "bond_angles_degrees": [95.5, 96.5, 101.7, 103.7, 124.1, 126.6], "iao_charge": -0.99, "iao_charge_in_the_clean_stack": -0.95}, {"atom": "In22", "bonds_angstrom": {"O203": 2.047, "O231": 2.084, "O131": 2.119, "O64": 2.15, "O77": 2.226}, "iao_charge": 1.23, "iao_charge_in_the_clean_stack": 1.23}, {"atom": "O65", "bonds_angstrom": {"Ga19": 1.832, "Zn55": 1.967, "In35": 2.056}, "bond_angles_degrees": [98.0, 123.9, 126.0], "iao_charge": -0.94, "iao_charge_in_the_clean_stack": -0.95}], "distances_across_the_defect_angstrom": {"Zn49–In32": 3.0, "Zn49–In35": 3.35, "Zn49–Zn55": 3.58, "Zn55–In35": 3.58, "In35–In32": 3.98, "Zn55–In32": 4.4}, "new_bonds_angstrom": {"In21–O72": 2.28, "In39–O117": 2.2, "Zn46–O77": 2.13, "Zn46–O128": 2.13, "Zn46–O131": 2.15, "Zn49–O256": 1.97, "Zn55–O65": 1.97, "Al187–O249": 1.95}, "broken_bonds_angstrom": {"Ga17–O131": 3.16, "In22–O65": 3.6, "In25–O117": 2.76, "In34–O256": 3.85, "In39–O72": 3.09, "Zn46–O65": 3.43, "Zn46–O136": 3.29, "Zn50–O243": 2.63, "O97–Al187": 2.46}, "largest_move_of_a_host_atom_angstrom": {"within 5 Å": 1.4, "beyond": 1.25}, "included_correction_for_periodic_images_eV": 0.34}], "passivated_in_HSE06": [{"charge": "+1", "net_spin_moment_mu_B": 0, "atoms": [{"atom": "F271", "bonds_angstrom": {"Zn49": 1.948, "Zn55": 2.113, "In35": 2.309}, "bond_angles_degrees": [103.4, 109.8, 111.3], "iao_charge": -0.65}, {"atom": "In22", "bonds_angstrom": {"O203": 2.062, "O231": 2.071, "O131": 2.121, "O64": 2.16, "O77": 2.216}, "iao_charge": 1.25, "iao_charge_in_the_clean_stack": 1.23}, {"atom": "O65", "bonds_angstrom": {"Ga19": 1.835, "Zn46": 2.035, "In35": 2.226}, "bond_angles_degrees": [96.2, 120.2, 138.2], "iao_charge": -0.99, "iao_charge_in_the_clean_stack": -0.95}, {"atom": "In37", "bonds_angstrom": {"O203": 2.062, "O261": 2.106, "O242": 2.118, "O68": 2.214, "O218": 2.395}, "iao_charge": 1.2, "iao_charge_in_the_clean_stack": 1.18}, {"atom": "O100", "bonds_angstrom": {"Ga15": 1.81, "Zn57": 2.021, "Zn45": 2.046}, "bond_angles_degrees": [100.0, 102.4, 139.1], "iao_charge": -1.06, "iao_charge_in_the_clean_stack": -1.0}, {"atom": "In39", "bonds_angstrom": {"O102": 2.063, "O70": 2.099, "O218": 2.109, "O261": 2.205, "O117": 2.218}, "iao_charge": 1.24, "iao_charge_in_the_clean_stack": 1.25}, {"atom": "O72", "bonds_angstrom": {"Ga1": 1.845, "Ga2": 1.886, "In21": 2.385}, "bond_angles_degrees": [111.2, 114.6, 116.6], "iao_charge": -0.8, "iao_charge_in_the_clean_stack": -0.8}], "new_bonds_angstrom": {"In21–O72": 2.38, "In35–F271": 2.31, "In37–O218": 2.4, "In39–O117": 2.22, "Zn49–F271": 1.95, "Zn55–F271": 2.11}, "broken_bonds_angstrom": {"In22–O65": 3.31, "In37–O100": 2.97, "In39–O72": 3.25}, "largest_move_of_a_host_atom_angstrom": {"within 5 Å": 0.46, "beyond": 0.74}, "included_correction_for_periodic_images_eV": 0.11, "near_atoms_angstrom": {"F271": [0.0, 0.0, 0.0], "Zn49": [-1.9, -0.25, 0.34], "Zn55": [0.38, 1.89, -0.86], "In35": [1.15, 0.08, 2.0], "In32": [0.3, -2.48, -0.45], "O65": [2.16, 1.46, 0.57], "O256": [1.05, -2.01, 1.51], "O80": [-1.84, -2.13, -0.36], "O126": [-0.36, 1.41, 2.47], "O120": [-1.08, 1.68, -2.14], "O209": [-0.41, -1.81, -2.34], "O94": [-3.0, 0.05, -1.27], "Al148": [-2.22, -1.46, -2.12], "O116": [-0.23, 3.42, 0.15], "O136": [1.94, 2.0, -2.03], "O63": [-2.8, -0.16, 2.05], "O88": [-2.84, 2.07, 0.23], "Zn46": [3.55, 1.36, -0.91], "O231": [2.97, -0.41, 2.8], "Ga19": [2.53, 3.19, 1.07], "Ga15": [-3.83, 1.44, 1.64], "O131": [3.9, 2.99, 2.26], "In22": [4.42, 1.05, 2.95], "O77": [-5.38, 0.62, 1.14], "O100": [-4.18, 2.64, 2.95], "O68": [-2.25, 0.8, 5.29], "O64": [3.38, 2.02, 4.58], "Zn57": [-3.18, 3.92, 4.16], "Ga1": [-2.33, -0.72, 6.38], "O203": [-5.32, 0.3, 4.4], "Zn45": [-5.45, 3.95, 2.02], "In37": [-4.3, 1.53, 5.7], "In21": [5.5, -1.65, 5.22], "O242": [-4.54, 3.63, 5.66], "O72": [-4.05, -0.94, 6.98], "O218": [-3.37, 2.12, 7.83], "O261": [5.11, 1.52, 7.08], "Ga2": [-4.27, -1.89, 8.6], "In39": [-4.93, 1.4, 9.06], "O70": [4.66, 2.94, 9.23], "O102": [-4.51, -0.48, 9.82], "O117": [-4.18, 2.18, 10.99]}}], "charges_tried_and_not_held_with_the_passivant": {"r²SCAN": {"0": "an electron lay in the stack's own empty states, wholly or in part"}}, "run_times": ["r²SCAN relaxation in our DFT code, 55 runs (269 to 271 atoms): 71 to 639 s each on 16 vCPUs (AMD EPYC, Intel Xeon).", "search of the defect's forms with the learned potential PET-MAD, 6 runs (269 to 271 atoms): 147 to 718 s each on 16 vCPUs (AMD EPYC, Intel Xeon).", "r²SCAN single point with a search for lower states in our DFT code, 9 runs (269 to 271 atoms): 131 to 288 s each on 16 vCPUs (AMD EPYC, Intel Xeon).", "r²SCAN rough single points on the proposed forms in our DFT code, 10 runs (269 to 271 atoms): 70 to 159 s each on 16 vCPUs (AMD EPYC, Intel Xeon).", "relaxations with a learned potential, and not DFT, 12 runs (269 to 271 atoms): 7 to 19 s each on one shared H100.", "HSE06 relaxation in our DFT code, 4 runs (270 to 271 atoms): 17 to 38 s each on one H200.", "HSE06 single point with a search for lower states in our DFT code, 6 runs (269 to 271 atoms): 34 to 51 s each on one H200.", "HSE06 relaxation in our DFT code, 3 runs (269 to 271 atoms): 312 to 524 s each on 16 vCPUs (AMD EPYC).", "HSE06 relaxation in our DFT code, 2 runs (269 atoms): 319 to 614 s each on 32 vCPUs (AMD EPYC).", "HSE06 single point with a search for lower states in our DFT code, 2 runs (269 atoms): 37 to 38 s each on one H100.", "HISS single point with a search for lower states in our DFT code, 2 runs (269 to 270 atoms): 62 to 63 s each on one H100.", "HISS single point with a search for lower states in our DFT code, 3 runs (269 to 270 atoms): 49 to 69 s each on one H200.", "TASK single point with a search for lower states in our DFT code, 4 runs (269 to 270 atoms): 129 to 217 s each on 16 vCPUs (AMD EPYC).", "HSE06 relaxation in our DFT code, 3 runs (271 atoms): 21 to 40 s each on one H100."]}